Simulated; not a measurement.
{"step": "Mo(NH3)(PF3)4* → Mo(PF3)4* + NH3*", "face": "β-Mo₂N(001)", "about": "Part of a network of reactions for the thermal atomic layer deposition of Mo2N on itself. The slab was cut from the crystal at rev-vdW-DF2's lattice (a = 4.244, c = 7.987 Å), and is 10.3 Å thick, with its lowest 67% of atoms held and Mo and N outermost. In rev-vdW-DF2 it had the lowest surface energy of 12 endings with the film's own formula, of 8 low-index faces that aren't polar, each in its smallest cell. In rev-vdW-DF2's tests of this slab with Cl, CO and an adatom, a finer k-mesh than the energies' moved an energy of adsorption by up to 0.03 eV (1.3%), a wider cell (where the site was the same) by 0.01 eV (0.4%), and more held layers by 0.01 eV (0.6%), where the percentages are of those energies' mean size. In rev-vdW-DF2 3.5% of the bulk crystal's phonon modes are imaginary, down to 125i cm⁻¹, so it may distort, though this slab didn't. By that functional's static energies this ending would take up more N wherever the film is stable, so a lone fragment here binds to a face that would probably be partly covered. Vibrations are taken on a rigid slab, so by the reduced mass the stretch of a bond to one of its N, other than H's, can be a quarter or more too low. The film is taken to be this form of the crystal, though it may grow in another, or be amorphous.", "method": "Plane-wave PAW DFT in our DFT code. rev-vdW-DF2 made the structures and vibrations, from starts that learned potentials proposed, and r²SCAN+rVV10, optB88-vdW and RPBE are single points on those structures. optB88-vdW is close kin to rev-vdW-DF2, so their agreement shows little, and RPBE has no dispersion, so it binds large fragments too weakly. A star marks what is adsorbed. Each fragment is alone in its cell on a clean face, where a film that grows is crowded and rough. Energies are electronic, with no zero-point energy unless they say so. The slab is Mo108N54, with its lowest 108 atoms held, in a cell of 1.62 nm² by 30 Å, with a dipole correction. Its k-mesh is 2×2 shifted for structures and 2×2 shifted for energies, which are extrapolated from a Gaussian smearing of 0.2 eV. Each energy had a search for lower electronic states. rev-vdW-DF2's also tested for a magnet, and the other methods have spin only where it found one. Wavenumbers are with the slab held still, so by the reduced mass the stretch of a bond to one of its atoms is too low, by up to about half where that atom is much the lighter. Reactants and products are each at their lowest found, and apart, from runs that aren't among those timed here. Atoms count as bonded within 1.22 times the sum of their covalent radii plus 0.1 Å, and hollows of different stacking aren't told apart.", "search": "The learned potential PET-MAD began 18 scans and 40 guesses with the bonds half made, and refined the lowest, which it also tried at 24 other places. Another learned potential climbed from 32 copies of the lowest tops. DFT tried 3 of the lowest paths, and a lower one may exist. Moves between sites and conformers are taken to be faster than the step. One calculator jumped between all these structures, which is the likely cause of any warning on its trajectory's energy.", "known_errors": ["Against 15 barriers of small molecules on Ru, Rh, Ir and NiAl, derived from measurements (three are those of functionals that match molecular beams, one of them RPBE), the mean absolute error was 0.41 eV (46% of the mean size) in rev-vdW-DF2, 0.50 (55%) in r²SCAN+rVV10, 0.35 (39%) in optB88-vdW and 0.16 (18%) in RPBE. On average rev-vdW-DF2 put the 7 from the gas 0.56 eV (77%) too low, the 5 splittings on the surface 0.29 eV (31%) too low and the 3 recombinations 0.28 eV (22%) too high. In rev-vdW-DF2, 29 differences between them of over 0.2 eV (0.87 on average) were 58% off, and 86% had the right sign. So rev-vdW-DF2 missed our pass mark (0.2 eV and 25%, with differences under 50% off and 85% right in sign). RPBE met it. Trends between faces are barely tested. No measured case had a halogen, a precursor or a large ligand, or was on Mo or a silicide.", "In all 26 whole reactions that were checked against tabulated enthalpies (of metal halides, carbonyls and RuO₄), all four methods put the way from the gaseous precursor to the film too far uphill, by a mean 1.6 to 1.9 eV a molecule (47% to 57% of the mean size). Their spread doesn't show this error, and how it's shared among the steps is unknown.", "A random 162 steps were searched again on PET-MAD alone, about three times as hard and from another seed. In rev-vdW-DF2 its top was over 0.1 eV lower (about 14% of a typical barrier) in 24, and that much higher in 11. Only 10 of the lower ones were converged saddles that lead to the products, and those were at most 0.5 eV lower.", "As a test of the program alone, VASP made r²SCAN+rVV10 single points on the same structures for 1099 steps of smaller fragments without spin. Its barriers differed from our DFT code's by a mean 0.004 eV (0.6% of their mean size), and by at most 0.03."], "outcome": "The top is a saddle that was converged on DFT's forces, with a negative curvature along its mode. DFT relaxations from its two sides gave the structures before and after it. Those could stop at 0.05 eV/Å, so either may be a shelf and no true minimum.", "top_above_the_reactants_eV": {"rev-vdW-DF2": 0.44, "r²SCAN+rVV10": 0.35, "optB88-vdW": 0.44, "RPBE": 0.65, "range": "0.30 eV, 64% of their mean size (0.09 eV without RPBE)"}, "reaction_energy_eV": {"rev-vdW-DF2": -1.6, "r²SCAN+rVV10": -1.69, "optB88-vdW": -1.49, "RPBE": -1.46, "range": "0.23 eV, 15% of their mean size (0.20 eV without RPBE)", "signs": "agree"}, "rates": {"about": "By transition-state theory, at kT/h over the highest in free energy of the top and the two sides, with no tunnelling, diffusion or count of equivalent paths. Where two fragments meet, a constant is per site, and is to be multiplied by both coverages. The adsorbate's atoms vibrate harmonically on a rigid slab, with imaginary modes and those under 50 cm⁻¹ raised to that, which understates the entropy of what is loosely bound.", "°C": [200, 300, 400], "forward": {"rev-vdW-DF2_zero_point_change_to_the_top_eV": -0.06, "rev-vdW-DF2_prefactor_over_the_top_at_300_°C_per_s": "4.3e+12", "log10_rate_constant_per_s": {"rev-vdW-DF2": [8.6, 9.4, 9.9], "r²SCAN+rVV10": [9.5, 10.1, 10.5], "optB88-vdW": [8.5, 9.3, 9.8], "RPBE": [6.3, 7.5, 8.3], "range": [3.2, 2.6, 2.2], "range_without_RPBE": [1.0, 0.8, 0.7]}}, "backward": {"rev-vdW-DF2_zero_point_change_to_the_top_eV": -0.05, "rev-vdW-DF2_prefactor_over_the_top_at_300_°C_per_s": "6.6e+11", "log10_rate_constant_per_s": {"rev-vdW-DF2": [-9.4, -5.7, -3.1], "r²SCAN+rVV10": [-9.4, -5.7, -3.1], "optB88-vdW": [-8.2, -4.7, -2.3], "RPBE": [-10.1, -6.3, -3.6], "range": [1.9, 1.6, 1.3], "range_without_RPBE": [1.2, 1.0, 0.8]}}}, "in_rev-vdW-DF2": {"apart": {"Mo(NH3)(PF3)4*": "Mo to 2 Mo; F to 1 Mo (×3)", "Mo(PF3)4*": "Mo to 4 Mo; P to 1 Mo (×4)", "NH3*": "N to 1 Mo"}, "along_the_path": {"before": {"eV_against_the_top_on_the_structures_mesh": -0.23, "parting_Mo1–N18_Å": 2.37, "bonded": "Mo to 2 Mo; F to 1 Mo (×5)"}, "top": {"eV_against_the_top_on_the_structures_mesh": 0.0, "parting_Mo1–N18_Å": 2.62, "bonded": "Mo to 1 Mo; F to 1 Mo (×4); N to 1 Mo"}, "after": {"eV_against_the_top_on_the_structures_mesh": -1.12, "parting_Mo1–N18_Å": 3.72, "bonded": "Mo to 2 Mo; F to 1 Mo (×5); N to 1 Mo"}}, "at_the_top": {"bonds_to_the_slab_Å": {"Mo1–Mo(s)": [3.15], "F5–Mo(s)": [2.36], "F8–Mo(s)": [2.27], "F16–Mo(s)": [2.34], "F17–Mo(s)": [2.46], "N18–Mo(s)": [2.52]}, "own_bonds_Å": {"Mo1–P3": 2.25, "F2–P3": 1.59, "P3–F4": 1.59, "P3–F5": 1.69, "Mo1–P7": 2.3, "F6–P7": 1.58, "P7–F8": 1.68, "P7–F9": 1.64, "Mo1–P11": 2.27, "F10–P11": 1.59, "P11–F12": 1.61, "P11–F13": 1.58, "Mo1–P15": 2.29, "F14–P15": 1.58, "P15–F16": 1.66, "P15–F17": 1.66, "Mo1–N18": 2.62}, "bader_charge_e": -0.94, "bader_charges_e": {"Mo1": 0.54, "F2": -0.8, "P3": 2.01, "F4": -0.79, "F5": -0.81, "F6": -0.78, "P7": 1.98, "F8": -0.8, "F9": -0.81, "F10": -0.79, "P11": 2.15, "F12": -0.8, "F13": -0.79, "F14": -0.78, "P15": 1.96, "F16": -0.81, "F17": -0.81, "N18": -1.14}, "work_function_eV": {"clean": 4.16, "with_it": 4.69}, "d_band_centre_of_the_bonded_atoms_when_clean_eV": -0.33, "largest_move_of_a_slab_atom_Å": 0.14, "wavenumbers_cm-1": "195i 23 28 34 41 49 58 71 75 83 90 101 114 135 154 157 164 179 191 193 203 210 213 214 218 219 227 230 290 303 314 323 333 350 361 371 378 386 397 432 475 487 495 505 531 562 574 592 623 653 745 781 786 791 802 832 861 1171 1547 1552 3095 3295 3387", "structure_Å": "Mo1 0.00 0.00 2.71; F2 -0.94 -3.20 3.14; P3 -1.45 -1.70 3.03; F4 -2.39 -1.73 4.30; F5 -2.75 -2.13 2.05; F6 -2.30 2.16 4.13; P7 -1.59 1.66 2.82; F8 -3.05 1.67 2.00; F9 -1.16 3.15 2.29; F10 0.76 -0.98 5.85; P11 0.22 0.21 4.96; F12 1.22 1.33 5.55; F13 -1.00 0.57 5.90; F14 2.49 -1.99 4.04; P15 1.81 -1.41 2.74; F16 1.75 -2.92 2.05; F17 3.25 -0.95 2.09; N18 1.67 1.96 2.25; H19 2.67 1.74 2.31; H20 1.33 2.06 3.22; H21 1.59 2.91 1.83; Mo(s) -0.73 -0.62 -0.29; Mo(s) -2.90 -2.72 -0.23; Mo(s) -2.97 1.49 -0.27; Mo(s) 1.37 -2.80 -0.26; Mo(s) 3.48 -0.67 -0.35; Mo(s) 1.35 1.44 -0.20"}}, "notes": ["Whatever has over nine atoms other than H is in a wider cell than the rest. Each energy is taken against its own cell's clean slab.", "Past the top further bonds part, to give Mo(PF2)(PF3)3* + NH3* + F*, so the path doesn't end at the equation's products, and any backward rate follows only from detailed balance."], "doubts": ["Some of these results are doubtful; see the notes after them."], "notes_on_the_results": {"doubts": ["NH3* had the program's warning on its electronic state: density in vacuum."]}, "run_times": ["a search for a fragment's poses with the learned potential PET-MAD (183 atoms): 3,730 s on 16 vCPUs (AMD EPYC).", "a search for a step's saddles with the learned potential PET-MAD (183 atoms): 6,883 s on 16 vCPUs (Intel Xeon).", "rev-vdW-DF2 search for a saddle and its ends in our DFT code, with the learned potential PET-MAD choosing the steps, 2 runs (183 atoms): 2,045 to 14,307 s each on 16 vCPUs (AMD EPYC, Intel Xeon).", "rev-vdW-DF2 relaxation of a slab in our DFT code (162 atoms): 446 s on 16 vCPUs (Intel Xeon).", "rev-vdW-DF2 single point on a slab in our DFT code, with a search for lower electronic states, 3 runs (162 to 183 atoms): 199 to 755 s each on 16 vCPUs (AMD EPYC, Intel Xeon).", "r²SCAN+rVV10 single point on a slab in our DFT code, with a search for lower electronic states, 2 runs (162 to 183 atoms): 519 to 1,177 s each on 16 vCPUs (Intel Xeon).", "optB88-vdW single point on a slab in our DFT code, with a search for lower electronic states, 2 runs (162 to 183 atoms): 121 to 212 s each on 16 vCPUs (AMD EPYC, Intel Xeon).", "RPBE single point on a slab in our DFT code, with a search for lower electronic states, 2 runs (162 to 183 atoms): 101 to 105 s each on 16 vCPUs (Intel Xeon).", "searches for saddles and their ends with a learned potential, and not DFT (183 atoms): 45 s on one shared H100.", "rev-vdW-DF2 force constants of an adsorbate by finite differences in our DFT code, 4 runs (183 atoms): 1,742 to 5,494 s each on 16 vCPUs (AMD EPYC, Intel Xeon)."]}